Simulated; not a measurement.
{"formula": "BaAg2Sn2", "space_group": "I4/mmm", "property": "optical response and colour of a metal", "method": {"name": "r²SCAN", "program": "dft", "known_error": "In our tests on 21 metals, its reflectance near 633 nm missed the measured one by 4 percentage points in the median, but by 19 to 28 in copper, TiN and AuAl₂, and in an earlier test by 38 in VN."}, "notes": ["The spectrum is that of independent particles, without local fields or spin–orbit coupling. The free electrons' damping isn't calculated, but taken as 0.1 eV. The transitions between bands are smeared by 0.1 eV, and their lifetimes, which would smooth peaks and dips, are left out.", "A reflectance is a flat surface's at normal incidence, and the colour is that of its mirror reflection in daylight. They and ε are means over polarisations. The film is free-standing and has that mean ε, and the sunlight is AM1.5G. The sphere is far smaller than the wavelength, and a value for a range is a mean over photon energy.", "r²SCAN puts the filled d bands of Ag too high, so any transitions from them begin too low, in a true metal by some tenths of an eV.", "The lowest plasmon is taken as the first energy at which ε₁ rises through zero with an ε₂ under 2, or under 5 if that zero is sharp. The strongest peak of energy loss can lie far higher. Over 8 eV ε₁ often grazes zero, so the plasmon can be many eV wide, and another zero could have counted. Its energy hasn't been tested against measurement."], "caution": "The crystal's structure or ground state is in some doubt; see the notes after the results.", "values": {"unscreened_plasma_energy_of_free_electrons_eV": 5.15, "least_unscreened_plasma_energy_over_polarisations_eV": 4.64, "polarisation_of_plasmon_and_onset": "along c", "lowest_plasmon_eV": 10.1, "interband_onset_eV": null, "reflectance_percent": {"450 nm": 50, "550 nm": 44, "633 nm": 43, "650 nm": 43}, "permittivity_at_633_nm": {"ε1": 3.1, "ε2": 13}, "interband_ε2": {"0.5 eV": 17, "0.75 eV": 10, "1 eV": 10, "1.25 eV": 8.1, "1.5 eV": 7.8, "2 eV": 13, "3 eV": 9.6, "5 eV": 6.6}, "colour_CIELAB": {"L*": 73, "a*": 0, "b*": -5, "C*": 5}, "sunlight_absorbed_by_an_opaque_piece_percent": 47, "daylight_through_a_10_nm_film_percent": 33, "width_of_hyperbolic_range_eV": 0.0, "absorption_of_a_small_sphere_in_water_um2_per_um3": {"400 to 700 nm": 19, "700 to 1350 nm": 10}, "mean_interband_ε2_from_800_to_2500_nm": 10}, "structure": {"cell": {"a": 4.848, "c": 11.505}, "sites": [["Ba", "2a", 0, 0, 0], ["Ag", "4d", 0, 0.5, 0.25], ["Sn", "4e", 0, 0, 0.3746]], "relaxed_in": "r²SCAN", "starting_structure": "a measured one from the Crystallography Open Database"}, "ground_state": {"method": "r²SCAN", "program": "dft", "energy_above_hull_meV_per_atom": 0, "magnetic_order": "none"}, "notes_on_the_results": {"notes": ["The DFT code found the electrons' ground state again for the spectrum, with its own PAW datasets, at the structure that an earlier build had relaxed. The spectrum's ε₁ includes, at each photon energy, the part from the empty bands above those that are summed, and from the atoms' cores where their datasets allow that.", "The free electrons' plasma energy is 5.15 eV (4.6 across c and 6.0 along c). The plasmon is given for light polarised along c, where the crystal conducts best. With the transitions between bands, the lowest plasmon lies at 10.10 eV, where that polarisation's ε₁ rises through zero and ε₂, with the free electrons' part, is 1.3.", "Up to 8 eV, the mean ε₂ of the transitions between bands has a local peak of 15 at 2.5 eV. For light polarised along c, the ε₂ of the transitions between bands is already over 1 at 0.3 eV, the lowest energy that is looked at, so no onset is given. A clear window, in which it stays under 1 just above the plasmon, is looked for only where the plasmon lies under 5 eV.", "At 633 nm, by axis, ε is 5.3 + 12i across c and −1.4 + 15i along c. Depending on the polarisation, it reflects 40% across c and 51% along c, a contrast of 11 points.", "Between 0.5 and 5 eV, a small sphere of it in water absorbs with its most prominent peak at 1.47 eV, where its cross-section for each volume is 14 μm² per μm³ and ε is −5.8 + 8.1i for the polarisation that absorbs most. By 5 eV that cross-section has risen further, to 78. The sphere's plasmon needs ε₁ near −3.5 and a small ε₂.", "From 1.36 eV to 2.71 eV, ε₁ is negative for one polarisation and positive for another, and that is the widest of several such stretches. But to count as hyperbolic it has to be larger in size than ε₂ in both, and no such range is 0.05 eV wide. Within that stretch it comes nearest at 1.52 eV, where ε is 3.9 + 8.8i across c and −4.0 + 8.7i along c.", "ε₁ only grazes zero at the plasmon of 10.10 eV, so a small change in ε₁ would remove that crossing. At energies just above the plasmon it stays under 0.01, and it turns negative again at 10.17 eV. Its widest positive stretch after that is from 10.98 eV to 19.42 eV.", "The remaining notes are on the crystal's structure and ground state.", "Learned potentials relaxed some other structures of this formula and put them higher, and DFT didn't calculate them, so one may still be lower."]}, "run_times": {"this_property": ["r²SCAN single point with independent-particle optics (5 atoms, 512 k-points, 44 empty bands, k·p interpolation between the k-points): 61 s on 16 vCPUs (Intel Xeon)."]}}